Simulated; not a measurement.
{"formula": "Y2ScRu", "space_group": "Pnma", "property": "optical response and colour of a metal", "method": {"name": "r²SCAN", "program": "dft", "known_error": "In our tests on 21 metals, its reflectance near 633 nm missed the measured one by 4 percentage points in the median, but by 19 to 28 in copper, TiN and AuAl₂, and in an earlier test by 38 in VN."}, "notes": ["The spectrum is that of independent particles, without local fields or spin–orbit coupling. The free electrons' damping isn't calculated, but taken as 0.1 eV. The transitions between bands are smeared by 0.1 eV, and their lifetimes, which would smooth peaks and dips, are left out.", "A reflectance is a flat surface's at normal incidence, and the colour is that of its mirror reflection in daylight. They and ε are means over polarisations. The film is free-standing and has that mean ε, and the sunlight is AM1.5G. The sphere is far smaller than the wavelength, and a value for a range is a mean over photon energy. The dip is the lowest clear local minimum from 390 to 750 nm, and its place is only rough.", "The lowest plasmon is taken as the first energy at which ε₁ rises through zero with an ε₂ under 2, or under 5 if that zero is sharp. The strongest peak of energy loss can lie far higher. Over 8 eV ε₁ often grazes zero, so the plasmon can be many eV wide, and another zero could have counted. Its energy hasn't been tested against measurement."], "values": {"unscreened_plasma_energy_of_free_electrons_eV": 1.76, "polarisation_of_plasmon_and_onset": "none, as they are those of the mean ε", "lowest_plasmon_eV": 12.18, "interband_onset_eV": null, "reflectance_percent": {"450 nm": 53, "550 nm": 51, "633 nm": 51, "650 nm": 51}, "permittivity_at_633_nm": {"ε1": 3.1, "ε2": 20}, "dip_in_reflectance": {"wavelength_nm": 560, "reflectance_percent": 51}, "interband_ε2": {"0.5 eV": 81, "0.75 eV": 53, "1 eV": 34, "1.25 eV": 23, "1.5 eV": 21, "2 eV": 19, "3 eV": 15, "5 eV": 5.3}, "colour_CIELAB": {"L*": 77, "a*": 0, "b*": -2, "C*": 2}, "sunlight_absorbed_by_an_opaque_piece_percent": 44, "daylight_through_a_10_nm_film_percent": 23, "width_of_hyperbolic_range_eV": 0.0, "absorption_of_a_small_sphere_in_water_um2_per_um3": {"400 to 700 nm": 14, "700 to 1350 nm": 5.8}, "mean_interband_ε2_from_800_to_2500_nm": 39}, "structure": {"cell": {"a": 7.099, "b": 9.05, "c": 6.243}, "sites": [["Y", "8d", 0.1786, 0.0636, 0.1755], ["Sc", "4c", 0.0493, 0.25, 0.6372], ["Ru", "4c", 0.3838, 0.25, 0.4911]], "relaxed_in": "r²SCAN", "starting_structure": "a calculated one from the Alexandria database"}, "ground_state": {"method": "r²SCAN", "program": "dft", "energy_above_hull_meV_per_atom": 21, "magnetic_order": "none"}, "notes_on_the_results": {"notes": ["The free electrons' plasma energy is 1.76 eV (1.7 along a, 1.8 along b and 1.7 along c). The mean ε₁ first rises through zero at 0.11 eV, but with an ε₂ of 250 that is too damped to count as a plasmon. The lowest zero that is sharp, or has little loss, is the plasmon at 12.18 eV.", "The mean ε₂ of the transitions between bands is already over 1 at 0.3 eV, the lowest energy that is looked at, so no onset is given. A clear window, in which it stays under 1 just above the plasmon, is looked for only where the plasmon lies under 5 eV.", "At 633 nm, depending on the polarisation, it reflects 52% along a, 49% along b and 52% along c, a contrast of 3 points.", "The absorption of a small sphere of it in water has no strong, clear peak between 0.5 and 5 eV, but rises to 101 μm² per μm³ by 5 eV. The sphere's plasmon needs ε₁ near −3.5 and a small ε₂.", "From 1.09 eV to 1.48 eV, ε₁ is negative for one polarisation and positive for another, and that is the widest of several such stretches. But to count as hyperbolic it has to be larger in size than ε₂ in both, and no such range is 0.05 eV wide. Within that stretch it comes nearest at 1.28 eV, where ε is −0.10 + 21i along a, 5.9 + 24i along b and −6.7 + 22i along c."]}, "run_times": {"this_property": ["r²SCAN single point with independent-particle optics (16 atoms, 144 k-points, 72-point k-mesh for the optics, 291 bands, k·p interpolation between the k-points): 3.8 min on 4 vCPUs (Intel Xeon)."]}}